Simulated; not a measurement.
{"formula": "Pd2Al3", "space_group": "I4/mmm", "property": "Bader charges", "method": {"name": "r²SCAN, with Bader's analysis of the density", "program": "our DFT code", "known_error": "In our tests on over 100 crystals, our DFT code's and VASP's mean charges of an element differed by 0.01 e in the median, and by about 0.3 e at most, in perchlorates, where our DFT code's match a calculation with all the electrons."}, "notes": ["Sites are numbered by element in the order of the structure's list, and are given only where an element's atoms differ by 0.05 e or more.", "A Bader charge is not an oxidation state: in a salt it's usually smaller, and in an alloy it also counts how the atoms share the space.", "Our own script averages the atoms' charges, and gives any maximum of the density on a bond between two like atoms of a non-metal or metalloid to those atoms.", "Electrons between the atoms, as in an electride, count as an atom's unless the density has a maximum there."], "values": {"mean_charges_e": {"Pd": -2.12, "Al": 1.41}, "charges_of_unlike_sites_e": {"Al1": 1.54, "Al2": 1.35}, "mean_basin_volumes_Å3": {"Pd": 23.5, "Al": 8.6}}, "structure": {"cell": {"a": 3.192, "c": 14.273}, "sites": [["Pd", "4e", 0, 0, 0.3934], ["Al", "2a", 0, 0, 0], ["Al", "4e", 0, 0, 0.195]], "relaxed_in": "r²SCAN", "starting_structure": "a calculated one from the Alexandria database"}, "ground_state": {"method": "r²SCAN", "program": "our DFT code", "energy_above_hull_meV_per_atom": 82, "magnetic_order": "none"}, "notes_on_the_results": {"notes": ["The remaining notes are on the crystal's structure and ground state.", "The crystal lies 82 meV per atom above another structure of this formula, one from the Materials Project in space group P-3m1."]}, "run_times": {"this_property": ["Our DFT code, r²SCAN single point with Bader charges (5 atoms, 1,600 k-points): 31 s on 4 vCPUs (Intel Xeon)."]}}